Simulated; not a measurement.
{"formula": "SiC", "space_group": "P6_3mc", "property": "point defect", "of": {"defect": "Be on C's site", "site": ["C", "2a", 0, 0, 0.1874]}, "method": {"name": "r²SCAN supercell at one k-point, searched from several starting structures in PBEsol, corrected for its size, and set against HSE06's band edges, with the energies of the states that are stable or nearly so from a larger supercell of 184 atoms", "program": "VASP 6.6.1, with our DFT code for the band edges and the permittivity, and pydefect 0.10.1 for the correction", "known_error": "This sort of defect wasn't checked systematically, but donors' levels deeper than 0.1 eV were 0.4 eV from measured ones on average, and anion vacancies' 0.6 eV; formation energies were 0.5 eV off for Schottky and Frenkel pairs, nearly all in halides, and a like calculation of neutral oxygen vacancies was 0.8 eV off; those tests had no larger supercell."}, "notes": ["The remaining notes are on the crystal's structure and ground state.", "A crystal with this formula and space group has been made, but this one began from another, predicted structure, and needn't have the same arrangement of atoms.", "The gap in r²SCAN is typically 20 to 30% too narrow, by our tests."], "values": {"host_band_gap_eV": 3.14, "stable_charges": [4, 3, 2, 0, -1, -2], "further_charges_may_be_stable": true, "transition_levels": [{"charges": "+4/+3", "above_valence_band_eV": 0.76, "below_conduction_band_eV": 2.38}, {"charges": "+3/+2", "above_valence_band_eV": 1.0, "below_conduction_band_eV": 2.15}, {"charges": "+2/0", "above_valence_band_eV": 1.11, "below_conduction_band_eV": 2.03}, {"charges": "0/-1", "above_valence_band_eV": 1.82, "below_conduction_band_eV": 1.32}, {"charges": "-1/-2", "above_valence_band_eV": 2.42, "below_conduction_band_eV": 0.72}], "formation_energy_with_fermi_level_at_valence_band_top_eV": {"+4": 1.39, "+3": 2.15, "+2": 3.14, "+1": 4.29, "0": 5.36, "-1": 7.18, "-2": 9.6}, "formation_energy_with_fermi_level_in_mid_gap_eV": 5.36, "growth_for_these_energies": {"favours_the_defect": "most", "chemical_potentials_from_elements_at_0_K_eV": {"Be": -0.13, "C": -0.6}, "in_equilibrium_with": ["elemental Si", "solid Be₂C from the Materials Project"]}, "unpaired_electrons": {"+4": 0, "+3": 1, "+2": 0, "0": 2, "-1": 1, "-2": 0}, "capture_of_a_carrier": {"charge_before": -1, "captures": "hole", "zero_phonon_line_eV": 1.82, "relaxation_energy_eV": 0.37, "mean_phonon_energy_meV": 79, "huang_rhys_factor": 4.7, "classical_barrier_to_nonradiative_capture_eV": 1.42, "emission_peak_if_radiative_eV": 1.45, "emission_width_at_300_K_eV": 0.42}}, "measured": ["Measured on SiC (6H, P63mc): defect level above the valence band 0.6 eV (for Be, acceptor, deep Be centres with adjacent C vacancy).", "Measured on SiC (6H, P63mc): defect level above the valence band 0.32 eV (for Be, 280 to 420 K, acceptor, photoluminescence).", "Measured on SiC (phase not stated): defect level above the valence band 0.42 eV (for Be, Hall mobility, acceptor, one of two levels of double acceptor, simplified analysis, Hall measurements).", "Measured on SiC (phase not stated): defect level above the valence band 0.6 eV (3e+17 carriers per cm³, for Be, 100 to 400 K, acceptor, electrical measurements).", "Measured on SiC (6H, P63mc): defect level above the valence band 0.6 eV (for Be, acceptor, second level, thermal ionisation).", "Measured on SiC (6H, P63mc): defect level above the valence band 320 meV (for Be, 280 to 420 K, acceptor, photoluminescence).", "Measured on SiC (6H, P63mc): defect level above the valence band 420 meV (for Be, 300 to 1000 K, acceptor, Hall data).", "Measured on SiC (6H, P63mc): defect level above the valence band 600 meV (for Be, 300 to 1000 K, acceptor, second of two levels, Hall data).", "Measured on SiC (6H, P63mc): defect level above the valence band 0.6 eV (for Be, acceptor, second of two levels, p-type, Hall effect)."], "structure": {"cell": {"a": 3.078, "c": 10.076}, "sites": [["Si", "2a", 0, 0, 0], ["Si", "2b", "1/3", "2/3", 0.2501], ["C", "2a", 0, 0, 0.1874], ["C", "2b", "1/3", "2/3", 0.4381]], "relaxed_in": "r²SCAN", "starting_structure": "a calculated one from the Alexandria database"}, "ground_state": {"method": "r²SCAN", "program": "our DFT code", "energy_above_hull_meV_per_atom": 0, "magnetic_order": "none"}, "notes_on_the_results": {"notes": ["Charges from +4 to −2 were calculated, in a supercell of 96 atoms whose images lie 10.1 Å apart. There, at one mean-value k-point, away from Γ, VASP relaxed 71 defect structures with PBEsol, and then, with r²SCAN, the best at each charge that the defect held. A relaxation stops, often at its first step in the second functional, once it is predicted to gain under 4 meV more in the first or 8 meV in the second, and that gain is counted. One that runs out of steps may have up to 50 meV left. The size correction (after Kumagai and Oba) uses a static permittivity of 9.8 to 10.4 by axis. Each of two sites of C had its own search through the charges. The numbers here are for the site C1, on which the defect costs least in r²SCAN, to within 0.05 eV, at a charge of 0.", "Aligned by the mean electrostatic potential, HSE06's valence-band top lies 0.49 eV below r²SCAN's, and its conduction-band bottom 0.04 eV above r²SCAN's, whose gap is 2.61 eV with the supercell's settings. Unless it is said below, a deep level stays put while those edges move, so its depth changes by that edge's shift.", "With r²SCAN, VASP also relaxed the states that are stable or nearly so in a larger supercell, of 184 atoms whose images lie 13.0 Å apart, and corrected them likewise. That changed their energies by −0.14 eV at +4, −0.01 eV at +3, +0.12 eV at +2, +0.02 eV at +1, −0.01 eV at 0, +0.01 eV at −1, +0.07 eV at −1 with the hole trapped and −0.05 eV at −2. The results include those changes, while the structures, the relaxation that follows a capture and any other state's energy are the first cell's. Counting from the valence-band top, the first cell alone gave (+4/+3) at 0.62 eV; (+3/+2) at 0.86 eV; (+2/0) at 1.18 eV; (0/−1) at 1.80 eV; (−1/−2) at 2.48 eV. A still larger cell might move (+4/+3) and (+3/+2) by up to as much again, either way.", "The level (+2/0) takes more than one electron at once, but there the charge +1 lies 0.04 eV higher, so near that a negative U isn't shown.", "At a charge of −2, it has 4 Si at 1.95 Å, where C had 4 Si at 1.89 Å. At a charge of −1, with one unpaired electron and 35% of the atoms' spin on one Be, it has 4 Si at 1.98 to 2.01 Å, where C had 4 Si at 1.89 Å. At a charge of 0, with two unpaired electrons and 33% of the atoms' spin on one Be, it has 4 Si at 1.99 to 2.07 Å, where C had 4 Si at 1.89 Å. At a charge of +2, it has 3 C at 1.83 Å and 2 Si at 2.22 Å, where C had 4 Si at 1.89 Å (of which 2 Si are now 2.45 to 3.75 Å away), and lies 1.9 Å off the site. At a charge of +3, with one unpaired electron and 47% of the atoms' spin on one Si and one Be, it has 3 C at 1.83 Å, where C had 4 Si at 1.89 Å (of which 4 Si are now 2.28 to 3.88 Å away), and lies 1.9 Å off the site.", "At a charge of −1 the defect can capture a hole from the valence-band top, which frees 1.82 eV. The atoms then move, by 0.9 amu^½ Å in mass-weighted distance, and give 0.37 eV to phonons, so the emission peaks at 1.45 eV. Of that relaxation, 0.10 eV is the correction for the cell's size, mostly for the ions' polarisation beyond it. The motion and its forces are only those within the cell. By the forces that set off that motion, the phonons' mean energy is 79 meV, and so the Huang–Rhys factor is 4.7. That makes the band 0.40 eV wide at half its height in the cold, and 0.42 eV at 300 K. The two states' parabolas cross 1.4 eV up, which is the classical barrier to capture without light. Any error in HSE06's gap passes into these energies. Stiff modes rule the phonons' mean energy, so the Huang–Rhys factor is a lower bound. In our tests in GaN, this method's emission peaks were 0.15 to 0.9 eV too low.", "The levels on the other site are only for information, and are from r²SCAN's energies in the first supercell, counted from HSE06's valence-band top. On C2 it costs 0.05 eV more in mid-gap, and has (+4/+3) at 0.65 eV; (+3/+2) at 1.00 eV; (+2/+1) at 1.01 eV; (+1/0) at 1.17 eV; (0/−1) at 1.83 eV; (−1/−2) at 2.55 eV.", "The size correction reaches 2.9 eV in the first supercell, so the energy at a charge of +4 and +3 is less sure. The charge +3 is stable by only 0.12 eV, which is within this method's error, so it may not be stable at all. Its structure at a charge of +4 isn't described here, and may differ by bonds that are broken or made. No charge more positive than +4 was calculated, though it may reach one, so a level may be missing, and the formation energy too high. Each charge's spin was chosen at a k-point that splits degenerate levels, and in PBEsol unless another came close there, so a higher one may be the true one. Only the nearest neighbours are listed, so longer bonds may be left out. An element's sites are numbered in the order in which the structure lists them. HSE06 often makes so wide a gap too narrow, by a few tenths of an eV or, in the widest, by over 2 eV, so levels may lie further from one edge or both than is given, and one just inside the true gap may be missed. The edges' error also passes into the formation energies of charged states, and of those with a shallow or localised carrier.", "The functionals r²SCAN, HSE06 and DD-RSH-CAM agree that this defect can turn positive (a donor level) or negative (an acceptor level), and that it is stable at a charge of +4, +3, +2, 0, −1 and −2. A level counts here however deep it is, and needn't dope the crystal. Further charges may be stable in each. Of the levels that can be compared, (−1/−2) differs most: r²SCAN, HSE06 and DD-RSH-CAM put it 77%, 72% and 71% of the way up their gaps, and differ by 6% of the gap. These results aren't independent: each hybrid starts from r²SCAN's structures and spins and tries no other charge, and r²SCAN takes HSE06's band edges.", "Across a series of dopants on C's site in this crystal, r²SCAN, HSE06 and DD-RSH-CAM mostly agree on the trend of the levels that all three give as values. Among 26 dopants, 612 pairs of those levels have the same charges and lie at least 5% of the gap apart in some functional, and all three put 551 of these pairs in the same order. That leaves out any level that one of them doesn't settle, on which they may agree less. On whether a dopant can turn positive, negative, both or neither anywhere in the gap, they agree for 20 of the 24 whose stable charges all three give."]}, "run_times": {"this_property": ["Our DFT code, r²SCAN single point (8 atoms, 192 k-points): 10 s on 4 vCPUs (Intel Xeon).", "Our DFT code, HSE06 single point with band energies (8 atoms, 192 k-points, bands at 2 k-points): 10 s on 16 vCPUs (Intel Xeon).", "Our DFT code, r²SCAN single point with band energies (8 atoms, 300 k-points, bands at 4 k-points): 7 s on 4 vCPUs (Intel Xeon).", "Our DFT code, r²SCAN DFPT Γ-point phonons, permittivity and Born charges with their ground state (8 atoms, 192 k-points, further k-points of its own for the field's response): 13 s on 16 vCPUs (Intel Xeon).", "pydefect, finite-size charge corrections, 87 runs: 2 to 7 s each on 4 vCPUs, summing to 3.8 min.", "Its runs, timed or not, include those on the perfect crystal, and any on an element, but not those behind its hull of competing phases."]}}